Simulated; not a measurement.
{"formula": "Hf6RuRh5", "space_group": "Cmmm", "property": "relaxed structure and formation energy", "method": {"name": "r²SCAN", "program": "dft", "known_error": "On alloys and other crystals with few anions or none in our tests, it missed measured formation enthalpies by 0.05 eV per atom and volumes by 1.5% on average. Its competing phases and elements may have used any of our builds. Put on one zero, their energies agreed within 0.13 meV per atom in nine of ten, but about one magnetic run in fifty ended in another state."}, "notes": ["A learned potential took the relaxation's first steps, and DFT finished it. No distortion of lower symmetry was looked for, except any that an order of spins or orbitals brings, so the crystal may be unstable against one.", "The values with spin–orbit coupling rest on a further run, with no atom moved. All the others leave it out.", "The hull is built from a list of measured and predicted phases of these elements, in the same method. Most of those were relaxed by a learned potential and then loosely by DFT, which in a few left the potential's cell as it was.", "In our tests the cohesive energies of 22 transition metals missed by 0.4 eV per atom on average, and a compound carries its elements' errors in proportion.", "The states at the Fermi level are averaged over about 0.1 eV.", "A label such as Hf1 counts that element's sites, in the structure's order.", "The formation energy is relative to hcp Hf, hcp Ru and fcc Rh.", "Our list of phases has no other structure of this formula, so none was compared."], "structure": {"cell": {"a": 4.643, "b": 13.933, "c": 6.361}, "sites": [["Hf", "4k", 0, 0, 0.2495], ["Hf", "8n", 0, 0.3339, 0.2495], ["Ru", "2b", 0.5, 0, 0], ["Rh", "2c", 0.5, 0, 0.5], ["Rh", "4i", 0, 0.1646, 0], ["Rh", "4j", 0, 0.1672, 0.5]], "relaxed_in": "r²SCAN", "before_relaxation": {"source": "a calculated one from the Alexandria database", "space_group": "Cmmm", "cell": {"a": 4.623, "b": 13.841, "c": 6.522}, "sites": [["Hf", "4k", 0, 0, 0.2485], ["Hf", "8n", 0, 0.3342, 0.25], ["Ru", "2b", 0.5, 0, 0], ["Rh", "2c", 0.5, 0, 0.5], ["Rh", "4i", 0, 0.1675, 0], ["Rh", "4j", 0, 0.1663, 0.5]]}}, "values": {"formation_energy_eV_per_atom": -0.866, "energy_above_hull_meV_per_atom": 66, "cohesive_energy_eV_per_atom": 6.84, "band_gap_eV": 0.0, "states_at_fermi_level_per_eV_per_atom": 0.83, "unenhanced_sommerfeld_coefficient_mJ_per_K2_per_mol_of_atoms": 1.95, "density_g_per_cm3": 13.61, "volume_Å3_per_atom": 17.15, "magnetic_order": "none", "formation_energy_with_spin_orbit_eV_per_atom": -0.873, "band_gap_with_spin_orbit_eV": 0.0, "states_at_fermi_level_with_spin_orbit_per_eV_per_atom": 0.85, "dimensions_of_bonding": 3, "is_polar": false, "nearest_neighbours_Å": {"Hf–Rh": 2.79, "Hf–Ru": 2.81}, "neighbours": {"Hf1": "6 Rh (2 at 2.79 and 4 at 2.82 Å), 2 Ru at 2.81 Å and 6 Hf (1 at 3.17, 1 at 3.19 and 4 at 3.28 Å)", "Hf2": "1 Ru at 2.81 Å, 7 Rh (3 at 2.81, 3 at 2.82 and 1 at 2.84 Å) and 6 Hf at 3.17 to 3.29 Å", "Ru": "8 Hf at 2.81 Å and 6 Rh (2 at 3.18 and 4 at 3.26 Å)", "Rh1": "8 Hf (4 at 2.81 and 4 at 2.82 Å), 2 Ru at 3.18 Å and 4 Rh at 3.29 Å", "Rh2": "8 Hf (2 at 2.79, 4 at 2.81 and 2 at 2.84 Å), 4 Rh (2 at 3.18 and 2 at 3.33 Å) and 2 Ru at 3.26 Å", "Rh3": "8 Hf at 2.82 Å and 6 Rh (2 at 3.18, 2 at 3.27 and 2 at 3.29 Å)"}, "lowest_mixture_of_other_formulas": [{"formula": "HfRh", "space_group": "Cmcm", "share_of_atoms": 0.833, "formation_energy_eV_per_atom": -0.946, "structure_is_by_analogy": true}, {"formula": "HfRu", "space_group": "Pm-3m", "share_of_atoms": 0.167, "formation_energy_eV_per_atom": -0.864, "structure_is_from": "the Materials Project"}], "energy_above_that_mixture_meV_per_atom": 66}, "notes_on_the_results": {"notes": ["No lower state came from starting with parallel or opposed spins. The first, coarse run had moments, which died in the relaxation."]}, "run_times": {"relaxation_and_ground_state": ["The learned potential PET-MAD, first guess at the structure, which DFT may not use (12 atoms): 8 s on 4 vCPUs (AMD EPYC).", "r²SCAN single point, 19 runs (12 atoms): from 19 s (160 k-points, light settings) to 3.0 min (160 k-points, spin-polarised, light settings) on 4 vCPUs (Intel Xeon), summing to 23 min.", "r²SCAN single point (12 atoms, 160 k-points, spin-polarised, light settings): 19 s on 16 vCPUs (AMD EPYC).", "r²SCAN relaxation, 3 runs (12 atoms): from 34 s (192 k-points, spin-polarised, 8 steps) to 88 s (432 k-points, 14 steps) on 16 vCPUs, summing to 3.0 min.", "r²SCAN single point with band energies (12 atoms, 216 k-points, bands at 214 k-points): 28 s on 16 vCPUs (Intel Xeon).", "r²SCAN single point with density of states (12 atoms, 135 k-points, 1,080-point k-mesh for the density of states): 27 s on 16 vCPUs (Intel Xeon).", "r²SCAN+SOC single point with density of states (12 atoms, 135 k-points, 1,080-point k-mesh for the density of states): 87 s on 16 vCPUs (Intel Xeon).", "Together these used 3.1 vCPU-hours."]}}